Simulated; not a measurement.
{"formula": "CoTiNbO6", "space_group": "P4_2nm", "property": "orbital make-up of the electronic states", "method": {"name": "r²SCAN+U (U = 2.3 eV on Co and 1.4 eV on Ti), with Löwdin's projections of the states", "program": "our DFT code", "known_error": "In our tests on eleven compounds of Cr to Ni, VASP's U, which acts on other orbitals than our DFT code's, gave the d states 1 to 9 points more of the valence edge, in one made the lowest empty state another band's, and moved the d states' centre up by up to 0.4 eV and the anion's p down by up to 0.6 in the five where those were compared, while another choice of orbitals often changes a share by 10 to 60% of itself."}, "notes": ["Our DFT code projects the states on free atoms' orbitals, made orthogonal by Löwdin's method, and our own script averages over energy, so counts and shares are approximate.", "A shell's centre is the mean energy of the middle 80% of its filled states, over all its element's atoms, and its marks are the means around their 10% and 90% points. Its count includes its share of the bonds, so a formally empty shell has one too.", "What a shell has below the lowest energy that is counted, as in the 2s bands of N, O and F, is left out, so its count can be short.", "Energies are from the valence-band top, and states are counted down to −12 eV. A shell may have gaps between its marks, so its centre is a mean and needn't be a level. Weight in a distant band can pull a mark far out, and the centre too.", "The U lowers the filled states of the shell that it acts on and raises the empty ones, so these figures depend on its size.", "The shares of the highest filled and the lowest empty state are means over any states that are degenerate with them. Those within 0.3 eV can differ, since a flatter band nearby can outweigh that state.", "The rest of the states lies in shells that aren't named, such as most elements' outer s, or in no orbital, as between the atoms. Most metals' empty p shells aren't projected on, so their neighbours' counts and shares take in part of that weight.", "The remaining notes are on the crystal's structure and ground state.", "In a compound of low-spin Fe, Co or Ni without moments, the gap in r²SCAN+U can be too wide as well as too narrow."], "structure": {"cell": {"a": 4.577, "c": 8.878}, "sites": [["Co", "2a", 0, 0, 0], ["Ti", "2a", 0, 0, 0.3297], ["Nb", "2a", 0, 0, 0.666], ["O", "4c", 0.1908, 0.1908, 0.1644], ["O", "4c", 0.1956, 0.1956, 0.8374], ["O", "4c", 0.2013, 0.2013, 0.5009]], "relaxed_in": "r²SCAN+U (U = 2.3 eV on Co and 1.4 eV on Ti)", "starting_structure": "a calculated one from the Alexandria database"}, "values": {"filled_shells": {"Co 3d": {"electrons_per_atom": 7.1, "centre_eV": -2.33, "lower_mark_eV": -4.9, "upper_mark_eV": -0.5}, "Ti 3d": {"electrons_per_atom": 1.8, "centre_eV": -3.66, "lower_mark_eV": -5.5, "upper_mark_eV": -1.4}, "Nb 4d": {"electrons_per_atom": 2.4, "centre_eV": -4.24, "lower_mark_eV": -5.8, "upper_mark_eV": -1.7}, "O 2p": {"electrons_per_atom": 4.9, "centre_eV": -3.0, "lower_mark_eV": -5.3, "upper_mark_eV": -0.8}}, "shares_within_0.3_eV_of_the_valence_band_top_percent": {"O 2p": 72, "Co 3d": 26, "Ti 3d": 1, "Nb 4d": 1, "the rest": 1}, "shares_within_0.3_eV_of_the_conduction_band_bottom_percent": {"Co 3d": 48, "Nb 4d": 21, "Ti 3d": 21, "O 2p": 6, "the rest": 4}, "shares_of_the_highest_filled_state_percent": {"O 2p": 95, "Co 3d": 4}, "shares_of_the_lowest_empty_state_percent": {"Co 3d": 53, "Nb 4d": 22, "Ti 3d": 20, "O 2p": 2, "the rest": 3}}, "ground_state": {"method": "r²SCAN+U", "program": "our DFT code", "energy_above_hull_meV_per_atom": 57, "magnetic_order": "none"}, "run_times": {"this_property": ["Our DFT code, r²SCAN+U single point with density of states (18 atoms, 108 k-points, 1,008-point k-mesh for the density of states): 48 s on 16 vCPUs (Intel Xeon)."]}}